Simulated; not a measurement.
{"formula": "Ca3Co7B2", "space_group": "R-3m", "property": "core-level shift in X-ray photoemission", "of": {"line": "Ca 2p", "reference": "calcium, in space group 225"}, "method": {"name": "r²SCAN without spin–orbit coupling, with a core electron lifted to the Fermi level on one atom in a supercell of 96 atoms, and the valence electrons relaxed (ΔSCF). Our own script subtracts the reference crystal's result", "program": "VASP 6.6.1", "known_error": "Our only tests on magnets were ten lines of Fe, Co, Ni, NiO, Co₃Sn₂S₂, CuBi₂O₄ and VN (to which r²SCAN gives moments), of which divalent Cu's lay 1.5 eV below the measured one, and the others from 0.7 below to 0.4 above, while in ionic oxides without moments most lines were about 1 eV too high."}, "notes": ["The sites of Ca are numbered as the structure lists them, and a value without a site is the mean over its atoms.", "A positive shift is a higher binding energy than the reference's. The initial-state part is from the level's depth in the ground state, and the screening part is positive where the hole is screened less well than in the reference. Satellites, vibrations and surfaces are left out.", "The level's depth is from the crystal's own cell, and the screening part from two runs of the supercell with the same settings, with the hole and without. There the hole's atom is a species of its own, and the others may have softer PAW files.", "The reference was calculated at its measured structure.", "The remaining notes are on the crystal's structure and ground state.", "r²SCAN puts the magnetic metals Cr, Fe and Co too low in energy beside many of their compounds, so one that has been made can seem unstable, most of all where that element is among its competing phases.", "r²SCAN can give a metal moments that are too large, or that the real one lacks, and can choose the wrong order."], "values": {"binding_energy_from_the_fermi_level_eV": 344.4, "binding_energy_shift_eV": -1.8, "initial_state_part_eV": -2.24, "screening_part_eV": 0.44, "binding_energy_from_the_fermi_level_by_site_eV": {"Ca1": 344.51, "Ca2": 344.35}, "binding_energy_shift_by_site_eV": {"Ca1": -1.69, "Ca2": -1.85}, "initial_state_part_by_site_eV": {"Ca1": -2.19, "Ca2": -2.26}, "screening_part_by_site_eV": {"Ca1": 0.51, "Ca2": 0.41}, "counted_from": "the Fermi level", "reference_counted_from": "the Fermi level"}, "structure": {"cell": {"a": 5.196, "c": 20.895}, "sites": [["Ca", "3a", 0, 0, 0], ["Ca", "6c", 0, 0, 0.1462], ["Co", "3b", 0, 0, 0.5], ["Co", "18h", 0.1607, 0.8393, 0.4002], ["B", "6c", 0, 0, 0.3292]], "relaxed_in": "r²SCAN", "starting_structure": "a calculated one from the Alexandria database"}, "ground_state": {"method": "r²SCAN", "program": "our DFT code", "energy_above_hull_meV_per_atom": 150, "magnetic_order": "antiferromagnetic"}, "notes_on_the_results": {"notes": ["The spins were started in the crystal's antiferromagnetic order. The reference, calcium, is calculated with no moments allowed, so any shift includes what the moments themselves do. The hole changes its atom's valence moment from 0.2 to 0.5 μB at Ca2. A real line then has satellites, and this is the energy of its best screened part."]}, "run_times": {"this_property": ["VASP, r²SCAN ground state with its core levels, 2 runs: 11 s (1 atom, 17×17×17 k-mesh) and 41 min (24 atoms, 392 k-points, spin-polarised) on 16 vCPUs.", "VASP, r²SCAN ΔSCF core-level binding energy from a ground state and a core-hole run, 3 runs: from 15 min (27 atoms, 3×3×3 k-mesh) to 82 min (96 atoms, 25 k-points, spin-polarised) on 16 vCPUs (AMD EPYC), summing to 2.9 h.", "Together these used 58 vCPU-hours.", "Its runs, timed or not, include those on its reference."]}}